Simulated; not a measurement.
{"formula": "Sc3CoAg2", "space_group": "Cmmm", "property": "relaxed structure and formation energy", "method": {"name": "r²SCAN", "program": "dft", "known_error": "On magnetic metals in our tests, it missed measured formation enthalpies by 0.08 eV per atom and volumes by 2% on average. Its competing phases and elements may have used any of our builds. Put on one zero, their energies agreed within 0.13 meV per atom in nine of ten, but about one magnetic run in fifty ended in another state."}, "notes": ["A learned potential took the relaxation's first steps, and DFT finished it. No distortion of lower symmetry was looked for, except any that an order of spins or orbitals brings, so the crystal may be unstable against one.", "The hull is built from a list of measured and predicted phases of these elements, in the same method. Most of those were relaxed by a learned potential and then loosely by DFT, which in a few left the potential's cell as it was.", "In our tests the cohesive energies of 22 transition metals missed by 0.4 eV per atom on average, and a compound carries its elements' errors in proportion.", "The states at the Fermi level are averaged over about 0.1 eV.", "A label such as Sc1 counts that element's sites, in the structure's order.", "The formation energy is relative to hcp Sc (ferromagnetic in r²SCAN, unlike the real metal; the moments lower that metal by about 40 meV per Sc atom), ferromagnetic fcc Co (lower in r²SCAN than its usual form) and fcc Ag.", "Our list of phases has no other structure of this formula, so none was compared.", "r²SCAN puts the magnetic metals Cr, Fe and Co too low in energy beside many of their compounds, so one that has been made can seem unstable, most of all where that element is among its competing phases. In our tests, the formation energies of CoSb, Co₂P, Zr₂Co, HfCo₂, FeGe, FeSi and Cr₃Si lay about 0.1 to 0.2 eV per atom above measured ones, but those of Pt's alloys with Cr or Fe (CrPt₃, FePt, FePt₃ and Fe₃Pt) lay about as far below.", "r²SCAN can give a metal moments that are too large, or that the real one lacks, and can choose the wrong order."], "structure": {"cell": {"a": 4.673, "b": 13.994, "c": 6.807}, "sites": [["Sc", "4k", 0, 0, 0.2364], ["Sc", "8n", 0, 0.3273, 0.2297], ["Co", "4i", 0, 0.1654, 0], ["Ag", "2b", 0.5, 0, 0], ["Ag", "2c", 0.5, 0, 0.5], ["Ag", "4j", 0, 0.164, 0.5]], "relaxed_in": "r²SCAN", "before_relaxation": {"source": "a calculated one from the Alexandria database", "space_group": "Cmmm", "cell": {"a": 4.64, "b": 13.808, "c": 6.953}, "sites": [["Sc", "4k", 0, 0, 0.232], ["Sc", "8n", 0, 0.326, 0.2232], ["Co", "4i", 0, 0.1667, 0], ["Ag", "2b", 0.5, 0, 0], ["Ag", "2c", 0.5, 0, 0.5], ["Ag", "4j", 0, 0.165, 0.5]]}}, "values": {"formation_energy_eV_per_atom": -0.269, "energy_above_hull_meV_per_atom": 29, "cohesive_energy_eV_per_atom": 4.03, "band_gap_eV": 0.0, "states_at_fermi_level_per_eV_per_atom": 0.64, "unenhanced_sommerfeld_coefficient_mJ_per_K2_per_mol_of_atoms": 1.52, "density_g_per_cm3": 6.11, "volume_Å3_per_atom": 18.55, "magnetic_order": "antiferromagnetic", "kind_of_order_is_decided_in_this_method": true, "net_moment_μB_per_formula_unit": 0.0, "dimensions_of_bonding": 3, "is_polar": false, "nearest_neighbours_Å": {"Sc–Co": 2.75, "Sc–Ag": 2.84}, "neighbours": {"Sc1": "2 Co at 2.82 Å, 6 Ag (2 at 2.84, 2 at 2.91 and 2 at 2.95 Å) and 6 Sc (1 at 3.22, 4 at 3.36 and 1 at 3.59 Å)", "Sc2": "3 Co (1 at 2.75 and 2 at 2.81 Å), 5 Ag at 2.88 to 3.04 Å and 6 Sc at 3.13 to 3.68 Å", "Co": "8 Sc (2 at 2.75, 4 at 2.81 and 2 at 2.82 Å) and 2 Ag at 3.29 Å", "Ag1": "8 Sc (4 at 2.84 and 4 at 2.88 Å), 4 Co at 3.29 Å and 2 Ag at 3.40 Å", "Ag2": "8 Sc (4 at 2.95 and 4 at 3.04 Å) and 6 Ag (4 at 3.28 and 2 at 3.40 Å)", "Ag3": "8 Sc (2 at 2.91, 2 at 2.93 and 4 at 2.98 Å) and 4 Ag (2 at 3.28 and 2 at 3.35 Å)"}, "shortest_distances_of_other_pairs_Å": {"Co–Co": 3.33}, "lowest_mixture_of_other_formulas": [{"formula": "Sc2CoAg", "space_group": "P4/mmm", "share_of_atoms": 0.667, "formation_energy_eV_per_atom": -0.314, "structure_is_from": "Alexandria"}, {"formula": "ScAg", "space_group": "Pm-3m", "share_of_atoms": 0.333, "formation_energy_eV_per_atom": -0.266, "structure_is_from": "the Materials Project"}], "energy_above_that_mixture_meV_per_atom": 29}, "run_times": {"relaxation_and_ground_state": ["The learned potential PET-OMat, first guess at the structure, which DFT may not use (12 atoms): 12 s on 4 vCPUs (AMD EPYC).", "r²SCAN single point, 2 runs (12 atoms): 17 s (192 k-points, light settings) and 20 s (48 k-points, spin-polarised) on 4 vCPUs (AMD EPYC).", "r²SCAN single point, 14 runs (spin-polarised): from 12 s (12 atoms, 192 k-points, light settings) to 72 s (24 atoms, 192 k-points) on 16 vCPUs (AMD EPYC), summing to 6.5 min.", "r²SCAN relaxation, 2 runs (spin-polarised): 24 s (12 atoms, 192 k-points, 5 steps) and 48 s (24 atoms, 81 k-points, 4 steps) on 16 vCPUs (AMD EPYC).", "r²SCAN single point with band energies (24 atoms, 192 k-points, bands at 119 k-points, spin-polarised): 2.1 min on 16 vCPUs (AMD EPYC).", "Together these used 2.7 vCPU-hours."]}}